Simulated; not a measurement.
{"step": "TiCpCl3* → Ti(cyclo[CCHCHCHCH])Cl3* + H*", "covered_by": "C2H5*, 8 in the cell, or 5.8 a nm²", "abbreviations": {"Cp": "cyclopentadienyl, C5H5"}, "face": "γ-TiAl(110)", "about": "Part of a network of reactions for the thermal atomic layer deposition of TiAl on itself. The slab was cut from the crystal at rev-vdW-DF2's lattice (a = 2.808, c = 4.064 Å), and is 8.4 Å thick, with its lowest 57% of atoms held and Al outermost. Its indices are those of the usual four-atom cell, whose a is √2 times that one. In rev-vdW-DF2 it had the lowest surface energy, by only 1 to 3%, of 8 endings of 5 low-index faces that aren't polar, each in its smallest cell, at chemical potentials midway between those of the film's equilibria with its two neighbouring solids. In rev-vdW-DF2's tests of this slab with Cl, CO and an adatom, a finer k-mesh than the energies' moved an energy of adsorption by up to 0.02 eV (1.3%), a wider cell (where the site was the same) by 0.02 eV (1.4%), and more held layers by 0.09 eV (6.0%), where the percentages are of those energies' mean size. The film is taken to be this form of the crystal, though it may grow in another, or be amorphous. The clean slab has no moment in rev-vdW-DF2, but r²SCAN+rVV10 has a magnetic state that is 5 meV an atom lower, which isn't used.", "method": "Plane-wave PAW DFT in our DFT code. rev-vdW-DF2 made the structures and vibrations, from starts that learned potentials proposed, and r²SCAN+rVV10, optB88-vdW and RPBE are single points on those structures. optB88-vdW is close kin to rev-vdW-DF2, so their agreement shows little. RPBE has no dispersion, so it binds large fragments too weakly, to the slab and to each other. A star marks what is adsorbed. Energies are electronic, with no zero-point energy unless they say so. PET-MAD ran with D3 dispersion. The slab is Al48Ti36, with its lowest 48 atoms held, in a cell of 1.37 nm² by 30 Å, with a dipole correction. Its k-mesh is 2×2 shifted for structures and 3×3 for energies, which are extrapolated from a Gaussian smearing of 0.2 eV. Each energy had a search for lower electronic states. rev-vdW-DF2's also tested for a magnet, and the other methods have spin only where it found one. In a bond or a structure the slab's atoms are marked (s) and the layer's (l), and z is from the slab's highest atom under the layer alone. Atoms count as bonded within 1.22 times the sum of their covalent radii plus 0.1 Å, and hollows of different stacking aren't told apart. Wavenumbers are with the slab held still, so by the reduced mass the stretch of a bond to one of its atoms is too low, by up to about half where that atom is much the lighter. The layer is held still too, so the stretch of a heavy atom's bond to one of its light atoms can be several times too low. The layer's copies are spectators, and whatever the equation names is added to them. Every structure has that same count, which stay whole on the slab but are arranged anew, and its energy is taken against the layer alone, as its own search arranged it, which needn't be the lowest way. What is added can squeeze the spectators into the rest of a small cell, which can cost more than on a wide face at this coverage. Only a metal atom that is added, bare or in a complex, may bond to spectators, and not if one of its ligands is their like. Any other bond to one counts as another species, and so as another step. Whether such a layer would form, or last at a process's temperature, isn't tested here. Each reactant and product is at its lowest found, in a cell of its own with the whole layer. But TiCpCl3* was sought by landing the free molecule, so a lower form may lie behind a barrier. A path may pass through such a form, and the values still count from the given one.", "the_layer_alone_in_rev-vdW-DF2": {"copies_by_their_bonds": {"C to 1 Al": 6, "C to 1 Al and 2 Ti; H to 1 Ti (×2)": 2}, "it_rebuilds_the_face": "It moves atoms of the slab by up to about 1.4 Å."}, "search": "The learned potential PET-MAD began 18 scans and 40 guesses with the bonds half made, tried tops in 112 further arrangements of the spectators, and refined the lowest. DFT tried 3 of its lowest paths, and a lower one may exist. Moves between sites, of the spectators too, are taken to be faster than the step.", "known_errors": ["Against 15 barriers of small molecules on Ru, Rh, Ir and NiAl, derived from measurements (three are those of functionals that match molecular beams, one of them RPBE), the mean absolute error was 0.41 eV (46% of the mean size) in rev-vdW-DF2, 0.50 (55%) in r²SCAN+rVV10, 0.35 (39%) in optB88-vdW and 0.16 (18%) in RPBE. On average rev-vdW-DF2 put the 7 from the gas 0.56 eV (77%) too low, the 5 splittings on the surface 0.29 eV (31%) too low and the 3 recombinations 0.28 eV (22%) too high. In rev-vdW-DF2, 29 differences between them of over 0.2 eV (0.87 on average) were 58% off, and 86% had the right sign. So rev-vdW-DF2 missed our pass mark (0.2 eV and 25%, with differences under 50% off and 85% right in sign). RPBE met it. Trends between faces are barely tested. No measured case had a halogen, a precursor or a large ligand, or was on Mo or a silicide.", "In all 26 whole reactions that were checked against tabulated enthalpies (of metal halides, carbonyls and RuO₄), all four methods put the way from the gaseous precursor to the film too far uphill, by a mean 1.6 to 1.9 eV a molecule (47% to 57% of the mean size). Their spread doesn't show this error, and how it's shared among the steps is unknown.", "That check is of clean faces. Among spectators only two values were checked, water's binding among O on Ru and CO's barrier to burning among O on Rh (with 0.44 of a layer, against the measured 0.5), and the mean absolute error was 0.18 eV (20% of the mean size) in rev-vdW-DF2, 0.33 (37%) in r²SCAN+rVV10, 0.18 (21%) in optB88-vdW and 0.27 (30%) in RPBE. These are too few for a pass.", "A lower arrangement may exist. A fragment that is no step's reactant has seldom had such a start.", "Of 161 random states and tops on covered faces, a search twice as long from another seed found one lower by over 0.1 eV for 29 (18%), by 1.12 eV at most, and only a higher one for 25. It found one for 1 of the 2 that had none.", "In 14 random cases with no spin in the narrower cells, VASP's r²SCAN+rVV10 gave the saddles' heights over their two ends within 0.008 eV of this program's on average (1.0% of their mean size), and 0.04 eV at worst."], "outcome": "The top is a saddle that was converged on DFT's forces, with a negative curvature along its mode. DFT relaxations from its two sides gave the structures before and after it. Those could stop at 0.05 eV/Å, so either may be a shelf and no true minimum.", "top_above_the_reactants_eV": {"covered": {"rev-vdW-DF2": 2.76, "r²SCAN+rVV10": 2.79, "optB88-vdW": 2.81, "RPBE": 4.41, "range": "1.65 eV, 52% of their mean size (0.05 eV without RPBE)"}, "clean": {"optB88-vdW": 1.19, "RPBE": 1.73}}, "top_above_the_free_molecule_eV": {"covered": {"rev-vdW-DF2": 2.19, "r²SCAN+rVV10": 2.19, "optB88-vdW": 2.02, "RPBE": 4.71, "range": "2.69 eV, 97% of their mean size (0.17 eV without RPBE)", "signs": "agree"}, "clean": {"r²SCAN+rVV10": 0.13, "optB88-vdW": 0.11, "RPBE": 1.52}}, "rise_of_the_top_from_the_clean_face_eV": {"r²SCAN+rVV10": 2.05, "optB88-vdW": 1.91, "RPBE": 3.19, "signs": "agree"}, "rates": {"about": "By transition-state theory, at kT/h over the highest in free energy of the top and the two sides, with no tunnelling, diffusion or count of equivalent paths. Where two fragments meet, a constant is per site, and is to be multiplied by both coverages. The adsorbate's atoms vibrate harmonically on a rigid slab, with imaginary modes and those under 50 cm⁻¹ raised to that, which understates the entropy of what is loosely bound. They leave out the layer's own vibrations and the entropy of its arrangements. The products apart have no energy here, so no rise to them is counted.", "°C": [200, 300, 400], "forward": {"rev-vdW-DF2_zero_point_change_to_the_top_eV": -0.19, "rev-vdW-DF2_prefactor_over_the_top_at_300_°C_per_s": "4.8e+11", "log10_rate_constant_per_s": {"rev-vdW-DF2": [-15.8, -10.9, -7.5], "r²SCAN+rVV10": [-16.1, -11.2, -7.8], "optB88-vdW": [-16.2, -11.3, -7.8], "RPBE": [-33.3, -25.4, -19.8], "range": [17.5, 14.5, 12.3], "range_without_RPBE": [0.4, 0.4, 0.3]}}, "from_the_gas": {"about": "Of an ideal gas that is trapped at every collision, and then either leaves or takes this step, on 15 sites a nm². It assumes a free way to where the path begins, which may be a ready hole in the layer, so the real chance may be orders of magnitude lower.", "collisions_per_site_and_s_at_10_Pa": [5500.0, 5000.0, 4600.0], "log10_chance_per_collision_if_the_way_in_is_free": {"rev-vdW-DF2": [-27.5, -23.5, -20.7], "r²SCAN+rVV10": [-27.5, -23.5, -20.7], "optB88-vdW": [-25.7, -22.0, -19.4], "RPBE": [-54.3, -45.7, -39.5], "range": [28.6, 23.7, 20.1], "range_without_RPBE": [1.8, 1.5, 1.3]}}}, "in_rev-vdW-DF2": {"apart": {"TiCpCl3*": "it lies clear of the slab"}, "along_the_path": {"before": {"eV_against_the_top_on_the_structures_mesh": -2.55, "parting_C4–H5_Å": 1.09, "bonded": "it lies clear of the slab"}, "top": {"eV_against_the_top_on_the_structures_mesh": 0.0, "parting_C4–H5_Å": 1.61, "bonded": "C to 1 Al; H to 2 Al"}, "after": {"eV_against_the_top_on_the_structures_mesh": -1.78, "parting_C4–H5_Å": 2.9, "bonded": "C to 1 Al; H to 1 Al and 2 Ti"}}, "at_the_top": {"bonds_to_the_slab_Å": {"C4–Al(s)": [2.22], "H5–Al(s)": [1.81, 1.97]}, "own_bonds_Å": {"Ti1–C2": 2.38, "Ti1–C4": 2.56, "C2–C4": 1.44, "Ti1–C6": 2.41, "C4–C6": 1.43, "Ti1–C8": 2.33, "C6–C8": 1.42, "Ti1–C10": 2.29, "C2–C10": 1.42, "C8–C10": 1.42, "Ti1–Cl12": 2.24, "Ti1–Cl13": 2.23, "Ti1–Cl14": 2.24}, "bader_charge_e": -1.2, "bader_charges_e": {"Ti1": 1.81, "C2": -0.14, "C4": -0.5, "C6": -0.17, "C8": -0.15, "C10": -0.15, "Cl12": -0.55, "Cl13": -0.54, "Cl14": -0.6}, "work_function_eV": {"the_layer_alone": 4.12, "with_it": 4.45}, "wavenumbers_cm-1": "1248i 43 48 63 80 84 108 131 140 146 164 167 207 274 303 320 410 414 429 573 584 724 807 813 825 839 882 904 1005 1031 1058 1111 1183 1275 1284 1352 1383 1405 3120 3134 3143 3159", "to_the_nearest_spectators_Å": ["H7–H(l) 1.85", "H3–H(l) 2.06", "C2–H(l) 2.27"], "structure_Å": "Ti1 0.00 0.00 3.55; C2 1.72 -1.46 2.81; H3 2.75 -1.12 2.83; C4 0.85 -1.51 1.67; H5 0.59 -0.47 0.47; C6 -0.41 -1.95 2.19; H7 -1.31 -1.99 1.59; C8 -0.28 -2.31 3.55; H9 -1.06 -2.70 4.19; C10 1.05 -2.00 3.94; H11 1.48 -2.11 4.94; Cl12 1.61 1.24 4.49; Cl13 -1.63 0.08 5.06; Cl14 -0.78 1.30 1.89; Al(s) 1.21 -1.88 -0.49; Al(s) 1.01 1.01 -0.77; H(l) -2.94 -2.71 2.11; H(l) 3.87 -1.82 1.25; H(l) 2.79 -3.38 2.24"}}, "notes": ["TiCpCl3* is bound differently on the clean face (Cl to 1 Al (×2)), so the two faces' values are of unlike states.", "In RPBE the reactant lies above the free molecule at this structure, so barriers and rates from that state mean little there."], "doubts": ["Some of these results are doubtful; see the notes after them."], "notes_on_the_results": {"doubts": ["TiCpCl3*, with the layer, moves an atom of the slab by about 1.44 Å, so it doesn't simply lie on the face as that was cut.", "TiCpCl3* on the clean face has a moment, but r²SCAN+rVV10 would make the whole slab a magnet. So that method ran without spin, and its energy includes rev-vdW-DF2's change with spin, of -0.10 eV.", "TiCpCl3* on the clean face has a moment in RPBE that differs from rev-vdW-DF2's by over 2 μB, so that energy may include the slab's own magnetism.", "The top, with the layer, moves an atom of the slab by about 1.79 Å, so it doesn't simply lie on the face as that was cut.", "The clean face's top has a moment, but r²SCAN+rVV10 would make the whole slab a magnet. So that method ran without spin, and its energy includes rev-vdW-DF2's change with spin, of -0.02 eV.", "The clean face's top has a moment in RPBE that differs from rev-vdW-DF2's by over 2 μB, so that energy may include the slab's own magnetism."]}, "run_times": ["a search for a fragment's layers with the learned potential PET-MAD (182 atoms): 8,131 s on 16 vCPUs (AMD EPYC).", "anneals by molecular dynamics, and relaxations with a learned potential, and not DFT (140 atoms): 118 s on one shared H100.", "relaxations with a learned potential, and not DFT (140 atoms): 3 s on one shared H100.", "rev-vdW-DF2 relaxation of a slab in our DFT code, 5 runs (140 atoms): 117 to 649 s each on 16 vCPUs (AMD EPYC, Intel Xeon).", "rev-vdW-DF2 single point on a slab in our DFT code, with a search for lower electronic states, 4 runs (140 to 154 atoms): 36 to 925 s each on 16 vCPUs (AMD EPYC, Intel Xeon).", "a search for a fragment's poses with the learned potential PET-MAD (98 atoms): 738 s on 16 vCPUs (AMD EPYC).", "a search for a step's saddles with the learned potential PET-MAD, 2 runs (98 to 154 atoms): 2,053 to 4,466 s each on 16 vCPUs (Intel Xeon).", "a search for a fragment's poses among spectators with the learned potential PET-MAD (154 atoms): 1,648 s on 16 vCPUs (Intel Xeon).", "rev-vdW-DF2 search for a saddle and its ends in our DFT code, with the learned potential PET-MAD choosing the steps (154 atoms): 3,304 s on 16 vCPUs (Intel Xeon).", "r²SCAN+rVV10 single point on a slab in our DFT code, with a search for lower electronic states, 2 runs (140 to 154 atoms): 547 to 787 s each on 16 vCPUs (Intel Xeon).", "optB88-vdW single point on a slab in our DFT code, with a search for lower electronic states, 2 runs (140 to 154 atoms): 118 to 178 s each on 16 vCPUs (Intel Xeon).", "RPBE single point on a slab in our DFT code, with a search for lower electronic states, 2 runs (140 to 154 atoms): 67 to 236 s each on 16 vCPUs (AMD EPYC, Intel Xeon).", "rev-vdW-DF2 force constants of an adsorbate by finite differences in our DFT code, 3 runs (154 atoms): 667 to 822 s each on 16 vCPUs (Intel Xeon)."]}